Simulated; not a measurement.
{"formula": "Sr5Cu2O8", "space_group": "I4/mmm", "property": "band gap under pressure", "method": {"name": "r²SCAN, from cells of slightly less and more volume with the shape and atoms relaxed, at 0 K", "program": "dft", "known_error": "In our tests of r²SCAN on nine mostly stiff crystals without moments, the gap's dE/d ln V was on average 1.0 eV from the measured one and its dE/dP 7 meV per GPa, though a soft crystal's error per GPa can be many times that."}, "notes": ["The remaining notes are on the crystal's structure and ground state.", "In our tests on oxides and fluorides of Cu or Ag that is beyond divalent, the gap in r²SCAN was typically 45 to 65% narrower than HSE06's, which may itself be too wide."], "structure": {"cell": {"a": 8.067, "c": 6.519}, "sites": [["Sr", "2a", 0, 0, 0], ["Sr", "8h", 0.2761, 0.2761, 0], ["Cu", "4d", 0, 0.5, 0.25], ["O", "16n", 0, 0.2689, 0.2344]], "relaxed_in": "r²SCAN", "starting_structure": "a calculated one, made by putting other elements into a structure from the Materials Project or the Crystallography Open Database and relaxing it with the learned potential PET-OMat"}, "values": {"gap_slope_with_pressure_meV_per_GPa": 12.0, "gap_slope_with_log_volume_eV": -1.27, "least_direct_gap_slope_with_log_volume_eV": -1.27, "hydrostatic_bulk_modulus_GPa": 106}, "ground_state": {"method": "r²SCAN", "program": "dft", "energy_above_hull_meV_per_atom": 36, "band_gap_eV": 0.82, "magnetic_order": "none"}, "notes_on_the_results": {"notes": ["With 2% less and more volume (steps of 0.02 in ln V), and the shape and atoms relaxed, the pressure changes by +2.22 and −2.03 GPa, which is a bulk modulus of 106 GPa. Each 1% of volume changes a by 0.31% and c by 0.37%.", "The r²SCAN gap changes by +26 meV when squeezed and by −25 meV when stretched, so dE/d ln V is −1.27 eV and dE/dP is 12.0 meV per GPa.", "The gap stays direct, so the least direct gap has nearly the same slope."]}, "run_times": {"this_property": ["r²SCAN relaxation in a fixed cell, 5 runs (15 atoms, 192 k-points): from 7 s (1 step) to 10 s (3 steps) on 16 vCPUs (AMD EPYC), summing to 41 s.", "r²SCAN single point with band energies, 3 runs (15 atoms, bands at 25 k-points): from 17 s (5×5×5 k-mesh) to 17 s (96 k-points) on 4 vCPUs (AMD EPYC), summing to 51 s.", "Together these used 14 vCPU-minutes."]}}